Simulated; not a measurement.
{"subject": "Diffusion of one Ti adatom on Zr(0001)", "series": ["Adatoms on Zr(0001), in which the adatom changes", "Ti adatoms on metals' close-packed faces, in which the substrate's metal changes"], "substrate": "The cell has Zr₆₄ and one adatom, in 12.74 × 12.74 Å at 60°, and is 22.8 Å high. It was cut from the hcp crystal (a = 3.185 Å in PBEsol, and r²SCAN+rVV10's c/a of 1.589), with close-packed rows along x, and its lowest 32 atoms are held. The clean slab was relaxed in each semilocal method, also from one random shake, which found nothing lower by over 0.02 eV. No other reconstruction was tried, whatever the real face does.", "method": {"PBEsol": "Plane-wave PAW in the DFT code, with a cutoff of 420 eV (the middle of a smooth one), 3 × 3 k-points centred on Γ, Gaussian smearing of 0.15 eV extrapolated to zero, and a dipole correction. Spin is collinear, with a free moment. Each site and saddle is converged to 0.03 eV/Å on DFT's own forces, and each saddle's DFT curvature along its path is negative or nearly zero, unless a doubt says otherwise. Forces had an SCF tolerance of 1e-6 eV an atom, which is looser than the default. Each energy had the default, and the program's search for lower electronic states. In a magnetic slab that search keeps the order of the slab's moments.", "r²SCAN+rVV10": "Converged in the same way at its own lattice constant (+1.5%), with a cutoff of 450 eV. PBEsol's points didn't give its barriers, so it had a search of its own, from those paths.", "RPBE": "Converged in the same way at its own lattice constant (+2.4%), with a cutoff of 420 eV. Its points began at PBEsol's, and it had no search of its own for other sites or paths.", "search": "The learned potential PET-MAD-S v1.6.0 and then PET-OMAD-S v1.0.0, corrected to this case's 25 PBEsol points, proposed the structures. From 6 unlike places it found 2 sites and traced 2 paths between sites, and 6 exchanges with one surface atom, of which DFT followed the lowest if it came within about 0.6 eV of the hops. Every energy here is DFT's, but which sites a saddle joins, and the stability of each point in other directions, rest on that corrected potential. An exchange that DFT didn't follow can still end far below the adatom's lowest site.", "left_out": "The energies have no zero-point or thermal part, and no spin–orbit coupling. The cell is neutral, and the surface has no defects but those named."}, "known_errors": ["Against 87 measured barriers on flat faces, mostly of metals, r²SCAN+rVV10's median error is 26% (0.08 eV), more often too high than too low, which misses our mark of 20%. Between cases that share an adatom or a substrate and differ by over 0.1 eV, it has the right order in 169 of 186 pairs, with a mean error of 47% of the mean difference. The measurements have errors too, and those of different laboratories sometimes differ severalfold. On the 67 that all three have, the median errors are 25% in r²SCAN+rVV10, 26% in PBEsol and 19% in RPBE.", "Against 26 measured adsorption energies of metal atoms, nearly all on metals, r²SCAN+rVV10's median error is 26% (0.53 eV; always guessing the measured median gives 15%), and it binds too strongly in 21. That misses our mark of 10%.", "A harder search from other starts, begun on another potential, was made for 24 random cases of this sort. It changed none of 31 barriers by over 0.03 eV, and 2 more had a value in only one of the searches. Rearranged structures are only met by chance, and it met one over 0.1 eV below the usual search's lowest in 1 of those cases. In one its lowest site was 1.6 eV (20%) higher.", "In 15 random cases on flat metals, two more layers with a finer k-mesh and more vacuum changed barriers by a mean of 0.01 eV (2% of their mean size) and at most 0.03 eV, and adsorption energies by a mean of 0.04 eV (1% or less of their mean size) and at most 0.14 eV. In 1 case the larger cell gave no barrier. In one more the two cells' lowest sites were unlike structures, 2.8 eV apart.", "In 11 random cases on flat metals, a wider cell changed barriers by a mean of 0.01 eV (3% of their mean size) and at most 0.07 eV, and adsorption energies by a mean of 0.04 eV (1% of their mean size) and at most 0.11 eV. In one more the two cells' lowest sites were unlike structures, 1.1 eV apart."], "meanings": "An adsorption energy is from the clean slab and the free atom, and is negative where the atom binds. A barrier for hopping is the highest saddle on the lowest route that was found from the adatom's lowest site to a copy of it, less that site's energy. A structure counts as rearranged, and not as a site, if an atom of the slab has left its place, or if the adatom lies over 2 Å below where it would touch the slab from above (by covalent radii).", "doubts": ["Some of these results are doubtful; see the notes after them."], "energies_eV": {"barrier for hopping, in the easiest direction": {"PBEsol": 0.055, "r²SCAN+rVV10": 0.045, "RPBE": 0.003}, "adsorption energy": {"PBEsol": -4.588, "r²SCAN+rVV10": -3.796, "RPBE": -3.694}}, "agreement_between_methods": ["The barrier for hopping spans 0.052 eV among these 3 methods, or 151% of their mean size.", "The adsorption energy spans 0.894 eV among these 3 methods, or 22% of their mean size.", "They agree on the sign of each energy that more than one of them gives."], "rates_per_second": {"about": "At 25, 100, 250 and 400 °C, for crossing one copy of that saddle from the site that its barrier counts from, by transition-state theory with no tunnelling or recrossing. Every method takes PBEsol's prefactors, which treat the adatom alone, on a held slab, as a quantum harmonic oscillator. The prefactors haven't been checked against measurements, and an error of 0.1 eV in a barrier changes a rate 49-fold at 25 °C and 5.6-fold at 400 °C.", "hopping, in the easiest direction": {"prefactor": "1.5e12, 1.5e12, 1.5e12, 1.5e12 (from vibrations of 1.6, 2.1 and 5.7 THz at the site, and 2.1 and 5.8 THz across the saddle)", "note": "The barrier is under 3 kT from 25 °C in PBEsol, r²SCAN+rVV10 and RPBE. The motion is then no longer by separate hops, and the rate is only a scale.", "PBEsol": "1.8e11, 2.7e11, 4.5e11, 5.9e11", "r²SCAN+rVV10": "2.6e11, 3.7e11, 5.6e11, 7.0e11", "RPBE": "1.3e12, 1.4e12, 1.4e12, 1.4e12", "fastest_over_slowest": "7.6, 5, 3.2, 2.5"}}, "routes_in_PBEsol": {"barrier for hopping, in the easiest direction": "Routes of this height span the whole plane. On the corrected potential one of them has 3 moves, of 1.9, 0.8 and 0.6 Å, and advances by (-1.6, 2.8) Å."}, "sites_and_saddles_in_PBEsol": {"lowest site": {"place": "0.7 Å from an fcc hollow (above no atom of the second layer)", "nearest_neighbours_A": "1 Zr at 2.52, 1 Zr at 2.93, 1 Zr at 2.95", "height_over_the_clean_slab's_outermost_atom_A": 1.92, "most_displaced_atom_of_the_slab": "Zr, by 0.32 Å", "adatom's_Hirshfeld_moment_muB": 1.33, "cell's_moment_muB": 1.95, "change_in_the_work_function_eV": -0.32, "atoms_around_the_adatom_A": "Ti 0.00 0.00 0.00; Zr -1.01 0.56 -2.24; Zr 2.15 0.51 -1.93; Zr 0.62 -2.15 -1.92; Zr 0.61 3.11 -1.77; Zr -2.41 -2.13 -1.77"}, "saddle of the hop": {"energy_over_the_lowest_site_eV": 0.055, "place": "0.8 Å from the site atop an atom", "nearest_neighbours_A": "1 Zr at 2.46", "height_over_the_clean_slab's_outermost_atom_A": 1.92, "most_displaced_atom_of_the_slab": "Zr, by 0.39 Å", "adatom's_Hirshfeld_moment_muB": 1.38, "cell's_moment_muB": 2.31, "change_in_the_work_function_eV": -0.32, "adatom's_rough_share_of_the_motion_along_the_path": 0.83, "atoms_around_the_adatom_A": "Ti 0.00 0.00 0.00; Zr -0.74 -0.43 -2.31; Zr 0.87 2.23 -1.87; Zr 2.37 -0.36 -1.87; Zr -2.26 2.25 -1.77; Zr 0.82 -3.08 -1.77"}, "other site 1": {"energy_over_the_lowest_site_eV": 0.006, "place": "0.4 Å from a bridge", "nearest_neighbours_A": "1 Zr at 2.66, 1 Zr at 2.70, 1 Zr at 3.00", "height_over_the_clean_slab's_outermost_atom_A": 1.93, "most_displaced_atom_of_the_slab": "Zr, by 0.24 Å", "adatom's_Hirshfeld_moment_muB": 1.41, "cell's_moment_muB": 2.1, "change_in_the_work_function_eV": -0.32, "atoms_around_the_adatom_A": "Ti 0.00 0.00 0.00; Zr -1.08 1.16 -2.13; Zr 0.53 -1.62 -2.10; Zr 2.04 1.10 -1.90; Zr -2.50 -1.52 -1.79; Zr 0.54 3.82 -1.81"}}, "in_the_other_searches": {"r²SCAN+rVV10": {"lowest site": {"place": "0.9 Å from the site atop an atom", "nearest_neighbours_A": "1 Zr at 2.56", "size_of_the_adatom's_moment_muB": 1.92}, "saddle of the easiest hop": {"place": "0.4 Å from a bridge", "nearest_neighbours_A": "2 Zr at 2.78, 1 Zr at 3.04", "size_of_the_adatom's_moment_muB": 2.03}}}, "clean_surface": {"work_function_eV": {"PBEsol": 4.28, "r²SCAN+rVV10": 4.06, "RPBE": 4.03}, "top_layer's_d_band_centre_from_the_Fermi_level_eV": {"PBEsol": {"Zr": 1.35}}, "largest_Hirshfeld_moment_of_an_atom_muB": {"PBEsol": 0.0, "r²SCAN+rVV10": 1.06, "RPBE": 0.62}}, "free_atom": {"moment_muB": {"PBEsol": 4.0, "r²SCAN+rVV10": 4.0, "RPBE": 3.7}, "note": "Each is that method's lowest state, while the real atom has 2 unpaired electrons (by ASE's table)."}, "notes_on_the_results": {"doubts": ["For the clean slab, the program warned in RPBE that it couldn't confirm the electronic state as the lowest.", "The clean slab is magnetic in r²SCAN+rVV10 (up to 1.06 μB on an atom) and RPBE (up to 0.62 μB on an atom), but not in PBEsol. That magnetism may be an error of the functional, which its values then carry."]}, "run_times": ["r²SCAN+rVV10 relaxation of a bulk metal in the DFT code (2 atoms): 15 s on 8 vCPUs (AMD EPYC).", "r²SCAN+rVV10 relaxation of a clean slab (64 atoms): 4,417 s on 16 vCPUs (AMD EPYC).", "PBEsol relaxation of a bulk metal in the DFT code (2 atoms): 10 s on 8 vCPUs (AMD EPYC).", "PBEsol relaxation of a clean slab, 2 runs (64 atoms): 70 to 541 s each on 16 vCPUs (AMD EPYC).", "search for sites and paths on the learned potential PET-MAD-S v1.6.0 (65 atoms): 272 s on 8 vCPUs (Intel Xeon).", "PBEsol single points that steer the search in the DFT code, 5 runs (65 atoms): 14 to 20 s each on one H100.", "search for sites and paths on the learned potential PET-OMAD-S v1.0.0, corrected to the DFT points so far, 7 runs (65 atoms): 52 to 296 s each on 8 vCPUs (AMD EPYC, Intel Xeon).", "PBEsol points that settle a minimum, and its search for lower states, in the DFT code, 2 runs (65 atoms): 35 to 36 s each on one H100.", "PBEsol points that settle a saddle, and its search for lower states, in the DFT code, 2 runs (65 atoms): 53 to 74 s each on one H100.", "PBEsol single point of a clean slab, with the search for lower states, in the DFT code (64 atoms): 431 s on 16 vCPUs (AMD EPYC).", "PBEsol states of a free atom in the DFT code (1 atoms): 24 s on 8 vCPUs (AMD EPYC).", "PBEsol single points for the adatom's vibrations in the DFT code, 2 runs (65 atoms): 40 to 57 s each on one H100.", "r²SCAN+rVV10 single point of a clean slab, with the search for lower states, in the DFT code (64 atoms): 990 s on 16 vCPUs (AMD EPYC).", "r²SCAN+rVV10 states of a free atom in the DFT code (1 atoms): 146 s on 8 vCPUs (AMD EPYC).", "r²SCAN+rVV10 points that settle a minimum, and its search for lower states, in the DFT code, 2 runs (65 atoms): 115 to 120 s each on one H100.", "r²SCAN+rVV10 points that settle a saddle, and its search for lower states, in the DFT code, 4 runs (65 atoms): 108 to 246 s each on one H100.", "r²SCAN+rVV10 single points that steer the search in the DFT code, 3 runs (65 atoms): 30 to 56 s each on one H100.", "RPBE relaxation of a bulk metal in the DFT code (2 atoms): 9 s on 8 vCPUs (AMD EPYC).", "RPBE relaxation of a clean slab, 2 runs (64 atoms): 153 to 916 s each on 16 vCPUs (Intel Xeon).", "RPBE single point of a clean slab, with the search for lower states, in the DFT code (64 atoms): 1,692 s on 16 vCPUs (Intel Xeon).", "RPBE states of a free atom in the DFT code (1 atoms): 65 s on 8 vCPUs (AMD EPYC).", "RPBE points that settle a minimum, and its search for lower states, in the DFT code, 2 runs (65 atoms): 54 to 68 s each on one H100.", "RPBE points that settle a saddle, and its search for lower states, in the DFT code, 2 runs (65 atoms): 53 to 117 s each on one H100."]}